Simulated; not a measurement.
{"formula": "YCo2Al2B", "space_group": "P4/mmm", "property": "magnetic ground state among collinear orders", "method": {"name": "r²SCAN", "program": "dft", "known_error": "On metals of V to Ni other than oxides and halides in our tests, it told rightly whether a magnet has a net moment or is an antiferromagnet in 82 of 96, made strong magnets' net moments 14% too large on average, and gave moments to 13 of 22 that have no magnetic order. Its competing phases and elements may have used any of our builds. Put on one zero, their energies agreed within 0.13 meV per atom in nine of ten, but about one magnetic run in fifty ended in another state."}, "notes": ["The moments are spins alone, and a site's is that within a sphere whose radius is about 0.4 of its atom's shortest bond.", "The polarisation is averaged over about 0.1 eV.", "Moments that are too large can reverse the polarisation's sign, as they do in iron.", "r²SCAN puts the magnetic metals Cr, Fe and Co too low in energy beside many of their compounds, so one that has been made can seem unstable, most of all where that element is among its competing phases.", "In our tests r²SCAN made most magnetic metals' net moments too large, a few by over half. A weak moment can be several times too large, and even a large one may not be real."], "caution": "Some of these results are doubtful; see the notes after them.", "values": {"magnetic_order": "ferromagnetic", "kind_of_order_is_decided_in_this_method": false, "net_moment_μB_per_formula_unit": 1.28, "magnetisation_T": 0.18, "site_moments_μB": {"Co": 0.71, "B": -0.03}, "spin_polarisation_at_fermi_level_percent": 23, "list_of_orders": [{"order": "spins opposed in none of the Co–Co pairs at 2.78 Å and all at 5.45 Å", "energy_meV_per_magnetic_atom": -1.2}, {"order": "spins opposed in none of the Co–Co pairs at 2.78 Å and half at 5.45 Å", "energy_meV_per_magnetic_atom": 0.0}, {"order": "parallel spins", "energy_meV_per_magnetic_atom": 0}, {"order": "spins opposed in 1/4 of the Co–Co pairs at 2.78 Å and none at 5.45 Å", "energy_meV_per_magnetic_atom": 42}, {"order": "spins opposed in all of the Co–Co pairs at 2.78 Å and none at 5.45 Å (0.4 μB on Co)", "energy_meV_per_magnetic_atom": 106}]}, "structure": {"cell": {"a": 3.941, "c": 5.446}, "sites": [["Y", "1a", 0, 0, 0], ["Co", "2e", 0, 0.5, 0.5], ["Al", "2h", 0.5, 0.5, 0.2447], ["B", "1b", 0, 0, 0.5]], "relaxed_in": "r²SCAN", "starting_structure": "a calculated one from the Alexandria database"}, "ground_state": {"method": "r²SCAN", "program": "dft", "energy_above_hull_meV_per_atom": 71}, "notes_on_the_results": {"notes": ["By their coarse meshes of k-points, the list's energies can be several meV off.", "The magnetic order is undecided, since the lowest states are too close to rank with confidence. One of them has opposed spins and no net moment, and the values are for another.", "This is the lowest state found from 11 collinear starts. The list's distances and energies, per Co, are from rougher runs with fewer k-points, on the structure relaxed from parallel spins. With the two compared states relaxed and with the full k-points, the best other state lies 0.1 meV per Co higher. The list leaves out further states, from +47 up."]}}